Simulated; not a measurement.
{"formula": "Ti3Mn3GeSi2", "space_group": "P-62m", "property": "magnetic ground state among collinear orders", "method": {"name": "r²SCAN", "program": "dft", "known_error": "On metals of V to Ni other than oxides and halides in our tests, it told rightly whether a magnet has a net moment or is an antiferromagnet in 82 of 96, made strong magnets' net moments 14% too large on average, and gave moments to 13 of 22 that have no magnetic order. Its competing phases and elements may have used any of our builds. Put on one zero, their energies agreed within 0.13 meV per atom in nine of ten, but about one magnetic run in fifty ended in another state."}, "notes": ["The moments are spins alone, and a site's is that within a sphere whose radius is about 0.4 of its atom's shortest bond.", "The polarisation is averaged over about 0.1 eV.", "Moments that are too large can reverse the polarisation's sign, as they do in iron.", "In our tests r²SCAN made most magnetic metals' net moments too large, a few by over half. A weak moment can be several times too large, and even a large one may not be real.", "r²SCAN's large moments on Mn made several metals' volumes over 5% too large in our tests."], "caution": "Some of these results are doubtful; see the notes after them.", "values": {"magnetic_order": "ferrimagnetic", "kind_of_order_is_decided_in_this_method": true, "net_moment_μB_per_formula_unit": 7.6, "magnetisation_T": 0.67, "site_moments_μB": {"Ti": -0.59, "Mn": 3.24, "Ge": -0.09}, "spin_polarisation_at_fermi_level_percent": 32, "list_of_orders": [{"order": "parallel spins on Mn with Ti opposed", "energy_meV_per_magnetic_atom": 0}, {"order": "spins opposed in 2/3 of the Mn–Mn pairs at 2.93 Å, none at 3.57 Å and 1/3 at 4.27 Å", "energy_meV_per_magnetic_atom": 106}, {"order": "spins opposed in none of the Mn–Mn pairs at 2.93 Å, none at 3.57 Å and 2/3 at 4.27 Å", "energy_meV_per_magnetic_atom": 120}, {"order": "spins opposed in none of the Mn–Mn pairs at 2.93 Å, half at 3.57 Å and none at 4.27 Å", "energy_meV_per_magnetic_atom": 123}]}, "structure": {"cell": {"a": 6.541, "c": 3.567}, "sites": [["Ti", "3f", 0.416, 0, 0], ["Mn", "3g", 0.7417, 0, 0.5], ["Ge", "1a", 0, 0, 0], ["Si", "2d", "1/3", "2/3", 0.5]], "relaxed_in": "r²SCAN", "starting_structure": "a calculated one from the Open Quantum Materials Database"}, "ground_state": {"method": "r²SCAN", "program": "dft", "energy_above_hull_meV_per_atom": 26}, "notes_on_the_results": {"notes": ["By their coarse meshes of k-points, the list's energies can be several meV off.", "This is the lowest state found from 16 collinear starts. The list's distances and energies, per Mn, are from rougher runs with fewer k-points, on the structure relaxed from parallel spins. With the two compared states relaxed and with the full k-points, the best other state whose large spins aren't parallel lies 94 meV per Mn higher. The list leaves out further states, from +170 up."]}}